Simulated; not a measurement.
{"formula": "YTaO4", "space_group": "P2/c", "property": "point defect", "of": {"defect": "Ti on Ta's site"}, "method": {"name": "HSE06 supercell at one k-point, with the atoms held where r²SCAN left them after a search in PBEsol, and corrected for its size", "program": "VASP 6.6.1, with our DFT code for the band gap and the permittivities, and pydefect 0.10.1 for the correction", "known_error": "Only two deep acceptors' levels were checked, which were 0.06 and 0.13 eV deeper than measured."}, "notes": ["Charges from +3 to −2 were calculated, in a supercell of 72 atoms whose images lie 9.5 Å apart. There, at one mean-value k-point, away from Γ, VASP relaxed 14 defect structures with PBEsol, and then, with r²SCAN, the best at each charge that the defect held. A relaxation stops, often at its first step in the second functional, once it is predicted to gain under 4 meV more in the first or 8 meV in the second, and that gain is counted. One that runs out of steps may have up to 50 meV left. The size correction (after Kumagai and Oba) uses a static permittivity of 13 to 21 by axis.", "Where Ti has a partly filled d or f shell, its levels are less sure, since its structures and spins are r²SCAN's, and a hybrid too can misplace such a shell.", "This Ti has no valence electron left to give once the defect's charge is −1, so at +1 the further holes are on the host's atoms, some of which may have formed a new bond. Only the nearest neighbours are listed, so longer bonds may be left out.", "The remaining notes are on the crystal's structure and ground state.", "In a wide-gap oxide of Ti, V, Nb, Ta, Mo or W, the gap in r²SCAN is typically 0 to 15% below the measured edge of absorption, by our tests."], "caution": "Some of these results are doubtful; see the notes after them.", "values": {"host_band_gap_eV": 5.67, "stable_charges": [1, -1, -2], "further_charges_may_be_stable": true, "transition_levels": [{"charges": "+1/-1", "above_valence_band_eV": 1.11, "below_conduction_band_eV": 4.56}, {"charges": "-1/-2", "above_valence_band_eV": 4.99, "below_conduction_band_eV": 0.68}]}, "structure": {"cell": {"a": 5.115, "b": 5.459, "c": 5.305, "beta": 96.46}, "sites": [["Y", "2e", 0, 0.234, 0.25], ["Ta", "2f", 0.5, 0.6947, 0.25], ["O", "4g", 0.2512, 0.0841, 0.5994], ["O", "4g", 0.2683, 0.4367, 0.9925]], "relaxed_in": "r²SCAN", "starting_structure": "a measured one from the Crystallography Open Database"}, "ground_state": {"method": "r²SCAN", "program": "our DFT code", "energy_above_hull_meV_per_atom": 0, "magnetic_order": "none"}, "notes_on_the_results": {"notes": ["VASP then ran HSE06 on five of the defect's structures and on the perfect cell, with the atoms held. Those are the states that were stable in r²SCAN or might become so, and the hybrid hasn't tested any other charge. The valence-band top is the perfect cell's highest level, moved by r²SCAN's step from its k-point to the true top, and the gap of 5.7 eV is HSE06's by our DFT code. These values leave out spin–orbit coupling, which narrows the ground state's gap by 0.03 eV.", "A charge of +2 isn't counted, since in r²SCAN the last carrier at +2 lies on the host, and is repelled by the defect.", "As the Fermi level rises through the gap, the defect's charge seems to go from +2 to +1, then −1, then −2. (+2/+1) isn't settled, and came out 0.54 eV above the valence-band top and 5.13 eV below the conduction-band bottom. (+1/−1) lies 1.11 eV above the valence-band top and 4.56 eV below the conduction-band bottom. It takes more than one electron at once (negative U), and there the charge 0 lies 0.12 eV higher. (−1/−2) lies 4.99 eV above the valence-band top and 0.68 eV below the conduction-band bottom.", "Counting from the valence-band top, the study from r²SCAN's energies, in the same gap, has (+2/+1) at 0.56 eV; (+1/0) at 1.00 eV; (0/−1) at 1.03 eV; (−1/−2) at 5.31 eV. Not all of that study's levels are settled.", "At a charge of −1, it has 6 O at 1.82 to 2.27 Å, where Ta had 6 O at 1.87 to 2.21 Å. At a charge of −2, with one unpaired electron and 96% of the atoms' spin on one Ti, it has 6 O at 1.94 to 2.30 Å, where Ta had 6 O at 1.87 to 2.21 Å. At a charge of +1, it has 6 O at 1.90 to 2.01 Å, where Ta had 6 O at 1.87 to 2.21 Å, and lies 0.3 Å off the site, and 2 O atoms have moved 0.7 Å off their sites. At a charge of +2, with one unpaired electron and 88% of the atoms' spin on two O, it has 6 O at 1.87 to 2.02 Å, where Ta had 6 O at 1.87 to 2.21 Å, and lies 0.5 Å off the site, and 2 O atoms have moved 0.7 to 0.9 Å off their sites.", "At a charge of +2, HSE06 leaves a force of 2.0 eV/Å, net of any in the perfect cell, on an atom, so that state might gain up to some tenths of an eV by relaxing.", "In the study in r²SCAN, the last electron at a charge of −2 is bound hardly more deeply, if at all, than one that traps itself in the perfect crystal, which gains 0.49 eV with its self-interaction avoided. So it may belong or pass to the host, and that charge may not be stable. In such a compound of Ta, HSE06's gap may be too wide as well as too narrow, and the levels' depths err with it."]}, "run_times": {"this_property": ["Our DFT code, r²SCAN single point (12 atoms, 72 k-points): 7 s on 4 vCPUs (AMD EPYC).", "Our DFT code, HSE06 single point with band energies (12 atoms, 40 k-points, bands at 4 k-points): 84 s on 16 vCPUs (Intel Xeon).", "Our DFT code, r²SCAN single point with band energies (12 atoms, 126 k-points, bands at 4 k-points): 8 s on 4 vCPUs (AMD EPYC).", "Our DFT code, r²SCAN DFPT Γ-point phonons, permittivity and Born charges with their ground state (12 atoms, 72 k-points, further k-points of its own for the field's response): 16 s on 16 vCPUs (AMD EPYC).", "pydefect, finite-size charge corrections, 20 runs: 2 to 3 s each on 4 vCPUs, summing to 46 s.", "Its runs, timed or not, include those on the perfect crystal, and the semilocal search for the defect's structures."]}}